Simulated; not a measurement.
{"formula": "Y3Pt2Ag", "space_group": "Cmmm", "property": "optical response and colour of a metal", "method": {"name": "r²SCAN", "program": "dft", "known_error": "In our tests on 21 metals, its reflectance near 633 nm missed the measured one by 4 percentage points in the median, but by 19 to 28 in copper, TiN and AuAl₂, and in an earlier test by 38 in VN."}, "notes": ["The spectrum is that of independent particles, without local fields or spin–orbit coupling. The free electrons' damping isn't calculated, but taken as 0.1 eV. The transitions between bands are smeared by 0.1 eV, and their lifetimes, which would smooth peaks and dips, are left out.", "A reflectance is a flat surface's at normal incidence, and the colour is that of its mirror reflection in daylight. They and ε are means over polarisations. The film is free-standing and has that mean ε, and the sunlight is AM1.5G. The sphere is far smaller than the wavelength, and a value for a range is a mean over photon energy.", "The lowest plasmon is taken as the first energy at which ε₁ rises through zero with an ε₂ under 2, or under 5 if that zero is sharp. The strongest peak of energy loss can lie far higher. Over 8 eV ε₁ often grazes zero, so the plasmon can be many eV wide, and another zero could have counted. Its energy hasn't been tested against measurement."], "structure": {"cell": {"a": 4.991, "b": 14.878, "c": 3.534}, "sites": [["Y", "2a", 0, 0, 0], ["Y", "4i", 0, 0.3268, 0], ["Pt", "4j", 0, 0.162, 0.5], ["Ag", "2c", 0.5, 0, 0.5]], "relaxed_in": "r²SCAN", "starting_structure": "a calculated one from the Alexandria database"}, "values": {"unscreened_plasma_energy_of_free_electrons_eV": 5.44, "least_unscreened_plasma_energy_over_polarisations_eV": 4.79, "polarisation_of_plasmon_and_onset": "along c", "lowest_plasmon_eV": 12.07, "interband_onset_eV": null, "reflectance_percent": {"450 nm": 27, "550 nm": 48, "633 nm": 51, "650 nm": 51}, "permittivity_at_633_nm": {"ε1": -3.6, "ε2": 8.8}, "interband_ε2": {"0.5 eV": 50, "0.75 eV": 28, "1 eV": 16, "1.25 eV": 12, "1.5 eV": 8.5, "2 eV": 8.5, "3 eV": 5.3, "5 eV": 11}, "plasmonic_quality_−ε1/ε2_at_633_nm": 0.4, "colour_CIELAB": {"L*": 74, "a*": -4, "b*": 22, "C*": 23}, "sunlight_absorbed_by_an_opaque_piece_percent": 39, "daylight_through_a_10_nm_film_percent": 48, "width_of_hyperbolic_range_eV": 0.0, "absorption_of_a_small_sphere_in_water_um2_per_um3": {"400 to 700 nm": 30, "700 to 1350 nm": 7.7}, "mean_interband_ε2_from_800_to_2500_nm": 20}, "ground_state": {"method": "r²SCAN", "program": "dft", "energy_above_hull_meV_per_atom": 48, "magnetic_order": "none"}, "notes_on_the_results": {"notes": ["The free electrons' plasma energy is 5.44 eV (5.7 along a, 4.8 along b and 5.8 along c). The plasmon is given for light polarised along c, where the crystal conducts best. That polarisation's ε₁ first rises through zero at 2.65 eV, but with an ε₂ of 4.7 that is too damped to count as a plasmon. With such a loss a zero counts only if its width is under a fifth of its energy, and this one's width is 1.03 eV. The lowest zero that is sharp, or has little loss, is the plasmon at 12.07 eV.", "Up to 8 eV, the mean ε₂ of the transitions between bands has a local peak of 11 at 4.9 eV. For light polarised along c, the ε₂ of the transitions between bands is already over 1 at 0.3 eV, the lowest energy that is looked at, so no onset is given. A clear window, in which it stays under 1 just above the plasmon, is looked for only where the plasmon lies under 5 eV.", "At 633 nm, depending on the polarisation, it reflects 48% along a, 52% along b and 51% along c, a contrast of 4 points.", "Between 0.5 and 5 eV, a small sphere of it in water absorbs with its most prominent peak at 2.48 eV, where its cross-section for each volume is 41 μm² per μm³ and ε is −1.5 + 5.4i. The sphere's plasmon needs ε₁ near −3.5 and a small ε₂."]}, "run_times": {"this_property": ["r²SCAN single point with independent-particle optics (6 atoms, 432 k-points, 216-point k-mesh for the optics, 110 bands, k·p interpolation between the k-points): 55 s on 4 vCPUs (AMD EPYC)."]}}